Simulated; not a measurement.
{"formula": "Ba3SiP3", "space_group": "Cmce", "property": "relaxed structure and formation energy", "method": {"name": "r²SCAN+rVV10", "program": "dft"}, "notes": ["A learned potential took the relaxation's first steps, and DFT finished it. No distortion of lower symmetry was looked for, except any that an order of spins or orbitals brings, so the crystal may be unstable against one.", "The hull is built from a list of measured and predicted phases of these elements, in the same method. Most of those were relaxed by a learned potential and then loosely by DFT, which in a few left the potential's cell as it was.", "The states at the Fermi level are averaged over about 0.1 eV.", "A label such as Ba1 counts that element's sites, in the structure's order.", "The formation energy is relative to bcc Ba, diamond Si and black P (measured enthalpies usually start from red P or else from white P, which lies higher)."], "structure": {"cell": {"a": 19.069, "b": 6.688, "c": 12.843}, "sites": [["Ba", "8f", 0, 0.1582, 0.1516], ["Ba", "16g", 0.1757, 0.1691, 0.8692], ["Si", "8d", 0.4149, 0, 0], ["P", "8f", 0, 0.1826, 0.4085], ["P", "16g", 0.1543, 0.1718, 0.6144]], "relaxed_in": "r²SCAN+rVV10", "before_relaxation": {"source": "a calculated one from the Alexandria database", "space_group": "Cmce", "cell": {"a": 19.31, "b": 6.742, "c": 12.964}, "sites": [["Ba", "8f", 0, 0.1587, 0.1496], ["Ba", "16g", 0.1766, 0.1736, 0.8684], ["Si", "8d", 0.4151, 0, 0], ["P", "8f", 0, 0.1791, 0.4073], ["P", "16g", 0.1539, 0.1748, 0.6128]]}}, "values": {"formation_energy_eV_per_atom": -1.059, "energy_above_hull_meV_per_atom": 118, "cohesive_energy_eV_per_atom": 4.22, "band_gap_eV": 0.0, "states_at_fermi_level_per_eV_per_atom": 0.51, "unenhanced_sommerfeld_coefficient_mJ_per_K2_per_mol_of_atoms": 1.21, "density_g_per_cm3": 4.32, "volume_Å3_per_atom": 29.25, "magnetic_order": "none", "dimensions_of_bonding": 3, "is_polar": false, "nearest_neighbours_Å": {"Si–P": 2.28, "Ba–P": 3.19}, "neighbours": {"Ba1": "6 P at 3.19 to 3.59 Å and 2 Si at 3.41 Å", "Ba2": "6 P at 3.25 to 3.53 Å and 1 Si at 3.27 Å [BaP₆ octahedron, angles 66 to 104°]", "Si": "4 P (2 at 2.28 and 2 at 2.35 Å) [SiP₄ tetrahedron, angles 93 to 117°]", "P1": "2 Si at 2.35 Å (87° apart) and 6 Ba at 3.27 to 3.59 Å", "P2": "1 Si at 2.28 Å and 6 Ba at 3.19 to 3.39 Å"}, "shortest_distances_of_other_pairs_Å": {"Si–Si": 3.24}, "lowest_mixture_of_other_formulas": [{"formula": "Ba4SiP4", "space_group": "P-43n", "share_of_atoms": 0.643, "formation_energy_eV_per_atom": -1.208, "structure_is_from": "the Materials Project"}, {"formula": "Ba2SiP2", "space_group": "P2_1/c", "share_of_atoms": 0.357, "formation_energy_eV_per_atom": -1.12, "structure_is_by_analogy": true}], "energy_above_that_mixture_meV_per_atom": 118}, "notes_on_the_results": {"notes": ["Through its 6 P, Ba1 shares faces with 2 Si, edges with 12 Ba, and corners with 6 Ba (Ba–P–Ba 154 to 164°) and 4 Si. Through its 6 P, Ba2 shares a face with 1 Si, edges with 12 Ba, and corners with 6 Ba (Ba–P–Ba 143 to 164°) and 4 Si. Through its 4 P, Si shares faces with 4 Ba, an edge with 1 Si, and corners with 12 Ba.", "Another structure of this formula, one built by analogy in space group P2_1/c, lies 93 meV per atom below the crystal. That structure has a formation energy of −1.151 eV per atom and 29.0 Å³ per atom, and is listed with 28 atoms in its primitive cell. On its own mesh of k-points, that structure's gap is 1.2 eV in r²SCAN+rVV10.", "No lower state came from starting with parallel or opposed spins.", "Its Fermi level lies about 0.6 eV above a gap of about 0.9 eV, with 4 electrons between them for every 28 atoms."], "on_the_method": {"known_error": "On compounds with a large volume per atom in our tests, it missed measured formation enthalpies by 0.06 eV per atom and volumes by 1.7% on average. Its competing phases and elements may have used any of our builds. Put on one zero, their energies agreed within 0.13 meV per atom in nine of ten, but about one magnetic run in fifty ended in another state."}}, "run_times": {"relaxation_and_ground_state": ["The learned potential PET-MAD, first guess at the structure, which DFT may not use (28 atoms): 16 s on 4 vCPUs (Intel Xeon).", "r²SCAN+rVV10 single point, 13 runs: from 12 s (28 atoms, 48 k-points, light settings) to 70 s (28 atoms, 48 k-points, spin-polarised, light settings) on 16 vCPUs, summing to 7.4 min.", "r²SCAN+rVV10 relaxation (28 atoms, 48 k-points, 6 steps): 27 s on 16 vCPUs (Intel Xeon).", "r²SCAN+rVV10 single point with band energies (28 atoms, 60 k-points, bands at 80 k-points): 68 s on 16 vCPUs (Intel Xeon).", "Together these used 2.4 vCPU-hours."]}}